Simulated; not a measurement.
{"formula": "RbBiTe2", "space_group": "R-3m", "property": "phonon spectrum", "method": {"name": "harmonic phonons by finite displacements in r²SCAN+rVV10", "program": "The DFT code for the forces and phonopy 4.13 for the interpolation, with our own scripts for the force constants and sums", "known_error": "In our tests of r²SCAN on insulators without moments, the highest optical frequency at Γ, without any longitudinal shift, was typically 1.3% from the measured one (91 crystals) and the entropy at 298 K 1.2% (62), with nine in ten within about 6 and 4%, but one soft polar mode was 30% too low."}, "notes": ["The force constants are from frozen waves at 8 distinct wavevectors, on a superlattice that is at least 18 Å across.", "The LO–TO splitting is from Born charges and ε∞ found by perturbation theory with r²SCAN.", "The optical frequencies at Γ are without the shift of the longitudinal modes.", "The sums over the modes are given whether or not the crystal survives to each temperature, and leave out anharmonicity and thermal expansion.", "An instability between the calculated wavevectors could be missed, as could a weak one to a uniform strain.", "The Debye temperature is that of a Debye spectrum with the same mean frequency, and can lie far from the usual one, which rests on the sound waves.", "The dispersion's lines are in the reciprocal axes of the conventional cell, and run from Γ up to the wave that doubles the primitive cell. A point with * is interpolated, which is least sure for the lowest branches, and can make a real mode imaginary. At ζ = 0 the longitudinal modes have their shift for that direction.", "Wavevectors q are in the reciprocal axes of the conventional cell.", "The vibrations are calculated without spin–orbit coupling, which can shift them with such heavy atoms.", "The remaining notes are on the crystal's structure and ground state.", "Without spin–orbit coupling, the gap in r²SCAN+rVV10 of a compound of Pb, Bi or Po can be far wider than the real one, as it is in PbTe and Bi₂Te₃.", "With spin–orbit coupling a gap in r²SCAN+rVV10 is usually too narrow, so it needn't be nearer the real one than the gap without."], "structure": {"cell": {"a": 4.558, "c": 25.507}, "sites": [["Rb", "3a", 0, 0, 0], ["Bi", "3b", 0, 0, 0.5], ["Te", "6c", 0, 0, 0.2352]], "relaxed_in": "r²SCAN+rVV10", "starting_structure": "a calculated one, made by putting other elements into a structure from the Materials Project or the Crystallography Open Database and relaxing it with the learned potential PET-OMat"}, "values": {"has_imaginary_modes": false, "highest_frequency_cm-1": 144, "optical_frequencies_at_gamma_cm-1": [53, 53, 82, 82, 92, 101, 101, 115, 131], "highest_longitudinal_frequency_at_gamma_cm-1": 144, "frequencies_at_zone_boundary_cm-1": {"q = (0, 0, 3/2)": [24, 24, 41, 57, 57, 73, 73, 81, 104, 104, 129, 141], "q = (0, 1/2, 1)": [34, 35, 52, 53, 62, 85, 93, 95, 96, 97, 107, 118], "q = (1/2, 0, 1/2)": [42, 42, 58, 67, 70, 72, 72, 80, 102, 106, 114, 118]}, "dispersion_cm-1": {"(ζ, 0, 0)": {"ζ = 0": [0, 0, 0, 53, 61, 82, 92, 101, 101, 115, 131, 133], "ζ = 3/8*": [38, 43, 57, 57, 68, 71, 75, 94, 99, 102, 113, 123], "ζ = 3/4": [25, 26, 42, 52, 79, 83, 87, 94, 98, 109, 111, 120], "ζ = 9/8*": [23, 28, 37, 57, 61, 73, 82, 101, 102, 104, 123, 134], "ζ = 3/2": [34, 35, 52, 53, 62, 85, 93, 95, 96, 97, 107, 118]}, "(ζ, ζ, 0)": {"ζ = 0": [0, 0, 0, 53, 61, 82, 92, 101, 101, 115, 131, 133], "ζ = 1/6*": [28, 39, 51, 62, 68, 70, 86, 96, 101, 110, 110, 120], "ζ = 1/4": [36, 42, 52, 58, 76, 87, 89, 96, 98, 102, 104, 109], "ζ = 1/3*": [40, 52, 59, 59, 73, 75, 85, 99, 100, 102, 107, 108], "ζ = 1/2": [34, 35, 52, 53, 62, 85, 93, 95, 96, 97, 107, 118]}, "(0, 0, ζ)": {"ζ = 0": [0, 0, 0, 53, 53, 82, 82, 101, 101, 104, 115, 144], "ζ = 3/8*": [9, 9, 14, 53, 53, 81, 81, 100, 101, 101, 118, 144], "ζ = 3/4*": [17, 17, 26, 54, 54, 78, 78, 92, 102, 102, 123, 143], "ζ = 9/8*": [22, 22, 36, 56, 56, 75, 75, 85, 103, 103, 127, 141], "ζ = 3/2": [24, 24, 41, 57, 57, 73, 73, 81, 104, 104, 129, 141]}}, "density_of_states": {"bin_width_cm-1": 10, "percent_of_modes": [0, 1, 3, 10, 6, 11, 9, 11, 10, 10, 18, 8, 4, 1, 0]}, "mean_frequency_cm-1": 78, "mean_frequency_by_element_cm-1": {"Rb": 73, "Bi": 67, "Te": 87}, "debye_temperature_of_the_mean_frequency_K": 150, "widest_gap_cm-1": 0, "zero_point_energy_meV_per_atom": 14.6, "vibrational_free_energy_meV_per_atom": {"50 K": 12, "100 K": 3, "200 K": -33, "298 K": -81, "600 K": -272, "1000 K": -585}, "vibrational_entropy_J_per_K_mol_atoms": {"50 K": 11.7, "100 K": 25.4, "200 K": 41.6, "298 K": 51.4, "600 K": 68.7, "1000 K": 81.4}, "isochoric_heat_capacity_J_per_K_mol_atoms": {"50 K": 16.5, "100 K": 22.2, "200 K": 24.2, "298 K": 24.6, "600 K": 24.9, "1000 K": 24.9}, "isochoric_specific_heat_at_298_K_J_per_g_K": 0.179, "mean_on_site_force_constant_N_per_m": {"Rb": 29, "Bi": 68, "Te": 62}, "rms_displacement_along_one_axis_at_298_K_Å": {"Rb": 0.15, "Bi": 0.126, "Te": 0.12}, "rms_displacement_along_one_axis_at_0_K_Å": {"Rb": 0.055, "Bi": 0.039, "Te": 0.043}, "rms_displacement_by_axis_at_298_K_Å": {"Rb": {"c": 0.14, "perpendicular to c": 0.155}, "Bi": {"c": 0.134, "perpendicular to c": 0.122}, "Te": {"c": 0.118, "perpendicular to c": 0.121}}}, "ground_state": {"method": "r²SCAN+rVV10", "program": "dft", "energy_above_hull_meV_per_atom": 0, "magnetic_order": "none"}, "notes_on_the_results": {"notes": ["The zone's boundary is listed only where a wave doubles the cell. The softest mode there has 63% of its kinetic energy on Bi and 37% on Te, and moves the atoms mostly perpendicular to c. Bi moves furthest.", "The spectrum has no gap wider than 6 cm⁻¹."]}, "run_times": {"this_property": ["r²SCAN+rVV10 single point, 7 runs (4 atoms, 256 k-points): 10 to 33 s each on 4 vCPUs (Intel Xeon), summing to 3.0 min.", "r²SCAN+rVV10 single point, 27 runs: from 6 s (8 atoms, 128 k-points) to 52 s (16 atoms, 64 k-points) on 16 vCPUs, summing to 10 min.", "r²SCAN DFPT permittivity and Born charges with their ground state (4 atoms, 108 k-points, 256-point k-mesh for the density and further k-points of its own for the field's response): 96 s on 4 vCPUs (Intel Xeon Platinum 8375C).", "phonopy, phonon spectrum and thermal properties from given force constants (4 atoms): 2 s on 4 vCPUs (AMD EPYC).", "phonopy, phonon density of states from given force constants (4 atoms): 2 s on 4 vCPUs (AMD EPYC).", "phonopy, phonon dispersion from given force constants (4 atoms): 2 s on 4 vCPUs (AMD EPYC).", "Together these used 3.1 vCPU-hours."]}}